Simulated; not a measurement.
{"formula": "FeScF5", "space_group": "P2_1/c", "property": "refractive index and optical absorption", "method": {"name": "r²SCAN+U by independent particles, moved to HSE06's gap, without excitons, local fields, phonons or spin–orbit coupling", "program": "dft", "known_error": "We have no test on magnets, and in our tests on 54 other crystals with direct gaps over 1.2 eV, it missed the refractive index measured below the gap by 3% on average."}, "notes": ["In a magnet one shift for all transitions is crude, and those within an ion's own shell, which colour many such crystals, are missing.", "The onsets share the error of HSE06's gap. In our tests on 44 magnetic insulators of 3d metals, HSE06 missed the measured gap, mostly an edge of absorption, by 0.7 eV on average, and was usually too wide.", "Coordinates of k are in the reciprocal axes of the conventional cell.", "The remaining notes are on the crystal's structure and ground state.", "In our tests on five chlorides and bromides, the gap in r²SCAN with a U was up to 1.5 eV too narrow. We have tested no fluoride, whose gap may be several eV too narrow.", "r²SCAN+U can choose the wrong magnetic order, or give one to a crystal that really has none."], "caution": "The crystal's structure or ground state is in some doubt; see the notes after the results.", "values": {"refractive_index_at_long_wavelengths": 1.49, "electronic_permittivity": 2.22, "refractive_index_at_589_nm": 1.5, "refractive_index_at_589_nm_by_polarisation": {"nearly perpendicular to the ab plane": 1.49, "along b": 1.51, "at 5° from a": 1.51}, "birefringence_at_long_wavelengths": 0.025, "birefringence_at_589_nm": 0.027, "abbe_number": 59, "onset_of_direct_absorption_at_1_per_μm_eV": 4.73, "onset_above_band_gap_eV": 0.39, "onset_of_direct_absorption_at_10_per_μm_eV": 7.87, "direct_absorption_at_589_nm_per_μm": 0, "efficiency_of_an_ideal_solar_cell_0.5_μm_thick_by_direct_absorption_percent": 0.0}, "structure": {"cell": {"a": 5.384, "b": 10.018, "c": 7.849, "beta": 108.1}, "sites": [["Fe", "4e", 0.0072, 0.0018, 0.2865], ["Sc", "4e", 0.4154, 0.2411, 0.1258], ["F", "4e", 0.1313, 0.1098, 0.1065], ["F", "4e", 0.153, 0.1069, 0.5296], ["F", "4e", 0.2843, 0.6303, 0.8361], ["F", "4e", 0.3268, 0.5951, 0.2847], ["F", "4e", 0.3841, 0.2059, 0.8675]], "relaxed_in": "r²SCAN+U (U = 2.5 eV on Fe)", "starting_structure": "a calculated one from the Alexandria database"}, "ground_state": {"method": "r²SCAN+U", "program": "dft", "energy_above_hull_meV_per_atom": 54, "magnetic_order": "antiferromagnetic", "kind_of_order_is_decided_in_this_method": false}, "notes_on_the_results": {"notes": ["Every transition is moved up by 0.80 eV, which makes the least direct gap 4.34 eV, as in HSE06. That is also its band gap.", "The transition across r²SCAN+U's least direct gap, at the zone-boundary point k = (0.5, 0, −0.5), is forbidden or nearly so: its Kane energy 2|p|²/m is under 0.01 eV. No transition at that point up to 3.0 eV higher has a mean Kane energy of 1 eV.", "Direct absorption that is under 1 per μm, but can still matter in a thick piece, begins at the least direct gap of 4.34 eV.", "Some polarisation reaches 1 per μm at 4.61 eV, and each has done so by 5.22 eV. But they don't all reach it at once until 6.42 eV.", "Up to 11 eV, the mean ε₂, smoothed by 0.1 eV, has a peak of 2.5 at 9.3 eV.", "The remaining notes are on the crystal's structure and ground state.", "The magnetic order is undecided, since the lowest states are too close to rank with confidence."]}, "run_times": {"this_property": ["HSE06 single point with band energies (28 atoms, 12 k-points, bands at 7 k-points, spin-polarised): 70 s on 16 vCPUs (AMD EPYC).", "r²SCAN+U single point with independent-particle optics (28 atoms, 108 k-points, 250 bands, k·p interpolation between the k-points, spin-polarised): 3.0 min on 16 vCPUs (AMD EPYC).", "r²SCAN+U single point with independent-particle optics (28 atoms, 108 k-points, 1 k-point for the optics, 89 empty bands, spin-polarised): 3.1 min on 16 vCPUs (AMD EPYC).", "Together these used 1.9 vCPU-hours."]}}